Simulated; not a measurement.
{"formula": "Ag4ZnIn", "space_group": "P4/mmm", "property": "electric field gradients and quadrupole couplings", "method": {"name": "r²SCAN", "program": "dft", "known_error": "In our tests on 74 crystals, 83 quadrupole couplings of various elements lay typically 10% from the measured ones, and within 25% four times in five, though small ones can be far off."}, "notes": ["Spin–orbit coupling is left out, which can move the gradients at and beside In. In our tests it moved some heavy elements' by next to nothing, and Bi's in Bi₂Se₃ by over half."], "caution": "Some of these results are doubtful; see the notes after them.", "values": {"sites": null}, "structure": {"cell": {"a": 3.239, "c": 10.059}, "sites": [["Ag", "2g", 0, 0, 0.3149], ["Ag", "2h", 0.5, 0.5, 0.1451], ["Zn", "1a", 0, 0, 0], ["In", "1d", 0.5, 0.5, 0.5]], "relaxed_in": "r²SCAN", "starting_structure": "a calculated one from the Alexandria database"}, "ground_state": {"method": "r²SCAN", "program": "dft", "energy_above_hull_meV_per_atom": 39, "magnetic_order": "none"}, "notes_on_the_results": {"notes": ["The gradients are for atoms at rest. Vzz is the tensor's principal value of largest size, in 10²¹ V/m², and η its asymmetry. C_Q is the size of eQVzz/h, for ¹¹⁵In, which has spin 9/2 and Q = +772 mb (Stone, IAEA, INDC(NDS)-0833, 2021). A site's number counts its element's sites in the structure's order. None is given as a value, since a gradient at In didn't settle.", "The gradient at In didn't settle, since its Vzz of about −1.46 changes by 0.95 on a coarser mesh of k-points.", "Vzz at other sites: Ag1 +0.74, Ag2 −0.42, Zn +0.01. Vzz at Ag and Zn is unsure, since it changes much with the k-points.", "At another element's site that isn't called unsure, a coarser mesh of k-points may change the gradient by up to a quarter, or by 0.04 × 10²¹ V/m² where it is small.", "The remaining notes are on the crystal's structure and ground state.", "The crystal's relaxation moved far from the starting structure.", "The crystal's relaxation began in space group Imma with 12 atoms in the primitive cell, and ended within 0.03 Å of the higher symmetry of space group P4/mmm.", "Another structure of this formula, one from Alexandria in space group P-1, lies 7 meV per atom below the crystal."]}, "run_times": {"this_property": ["r²SCAN single point with electric field gradients, 2 runs (12 atoms): 18 s (432 k-points) and 41 s (1,125 k-points) on 16 vCPUs (Intel Xeon)."]}}